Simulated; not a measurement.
{"formula": "NaVSe2", "space_group": "R-3m", "property": "lattice thermal conductivity", "of": {"temperature_K": 600}, "method": {"name": "the phonons' Boltzmann equation with three-phonon, four-phonon and isotope scattering but none by electrons or spins, and wave-like tunnelling between branches, on forces from r²SCAN", "program": "The DFT code, phono3py 4.13 and FourPhonon 1.3, with our own scripts for the force constants", "known_error": "Our test against measurement left out runs that failed such a check."}, "notes": ["The crystal is taken as perfectly ordered, and any mixing of its elements on one kind of site, as in a solid solution, would usually lower the conductivity, and greatly if their masses differ widely.", "The supercells' electrons are smeared by 0.2 eV, which weakens any anomaly that comes from the Fermi surface.", "Wavevectors q are in the reciprocal axes of the conventional cell.", "The remaining notes are on the crystal's structure and ground state.", "Without a U, r²SCAN can turn an insulating sulfide or selenide with moments into a metal, as r²SCAN did GaV₄S₈ in our tests, though most such metals had no gap in HSE06 either.", "r²SCAN can give a metal moments that are too large, or that the real one lacks, and can choose the wrong order."], "caution": "Some of these results are doubtful; see the notes after them.", "values": {"conductivity_W_per_m_K": null}, "structure": {"cell": {"a": 3.754, "c": 20.597}, "sites": [["Na", "3a", 0, 0, 0], ["V", "3b", 0, 0, 0.5], ["Se", "6c", 0, 0, 0.2361]], "relaxed_in": "r²SCAN", "starting_structure": "a calculated one from the Materials Project"}, "ground_state": {"method": "r²SCAN", "program": "dft", "energy_above_hull_meV_per_atom": 0, "magnetic_order": "ferromagnetic", "kind_of_order_is_decided_in_this_method": false}, "notes_on_the_results": {"notes": ["The conductivity isn't settled, since the fitted force constants miss the cubic forces by 35.3%, where the limit is 25%. That is a failure of the fit, which in a magnet or a metal can come of the electrons changing their state as the atoms move.", "In displacements as large as thermal motion's at 600 K the cubic forces are 41.1% of the harmonic ones, and we trust force constants of the lattice at rest only up to 30%. Its phonons' widths are on average 47.3% of their frequencies, counting none as over 100%, where we trust this perturbation theory only up to 8%. The solution itself came to 0.43 W/(m K), as a mean over directions. That and the figures below may be far off, and count as no values. In our tests, crystals that were too anharmonic mostly came out at 0.4 to 0.9 times their measured conductivities, but CuI at 4 times. The force constants were fitted to the forces in 78 randomly displaced supercells, without the long-range forces of Born charges, which need a gap.", "By direction, the solution came to 0.43 W/(m K) in the plane of a and b, and 0.43 along c.", "The forces are those of the ferromagnetic state that was calculated, at 0 K. Its spins then have less symmetry than the crystal, so the fit averages the force constants over their domains, and misses the harmonic forces by 10.1%. Heat that the spins carry is left out, and so is their scattering of phonons. That scattering would lower the lattice's part, above all where the spins are disordered. In r²SCAN the crystal has no gap, or one of under 0.1 eV. Heat that electrons carry, which is most of a good metal's, is left out, and so is their scattering of phonons. In our test, InAs, InSb and black phosphorus, whose calculated gaps are under 0.1 eV, came within 13% of their measured conductivities. Cu, TiC and θ-TaN came within 15% of the lattice's part in published calculations that have that scattering, but W was 4 times as high. Al was about 2 to 3.5 times as high as published even without it. TiN, HfN, TaC and NbC, which were checked for their high values, were 4 to 9 times as high as published lattice parts.", "The heat capacity is 1.96 MJ/(m³ K). In displacements as large as classical thermal motion's, the cubic forces are 41% of the harmonic ones. The strongest bonds set that figure, which says little of a loosely held atom. Over all the modes, most of which carry little heat, the phonons' widths are on average 47.3% of their frequencies. Four-phonon collisions make 20% of the scattering of those that carry the heat.", "Half of the heat is carried by phonons below 82 cm⁻¹, and nine tenths below 177, in a spectrum that reaches 271. Half is carried by free paths of over 0.27 nm, in modes that hold 5.9% of the heat capacity. Half is carried by phonons that are faster than 1.8 km/s, and half by those that live longer than 0.16 ps. These medians follow whichever modes still carry the heat, so more scattering can raise them.", "By frequency, in steps of 25 cm⁻¹ from zero, the shares of the heat are 18, 16, 15, 4, 9, 18, 9, 4 and 4%, with 3% above 225. By branch, counted from the lowest at each wavevector, the first 6 carry 6, 19, 28, 9, 9 and 9%, and the other 6 together 20%.", "These are the 8 modes with the largest shares of the heat on this mesh of 3,969 wavevectors, each with its number of equivalent wavevectors, its frequency, speed and lifetime, and their joint share: branch 3 at q = (0, 0, 1/3), ×2, 22 cm⁻¹, 4.0 km/s, 8.3 ps, 5.5%; branch 2 at q = (1/21, 0, 0), ×6, 13 cm⁻¹, 2.7 km/s, 5.9 ps, 4.0%; branch 3 at q = (0, 1/21, 1/3), ×6, 29 cm⁻¹, 3.8 km/s, 2.2 ps, 3.1%; branch 3 at q = (1/21, 0, 1/3), ×6, 30 cm⁻¹, 3.8 km/s, 1.0 ps, 1.4%; branch 3 at q = (1/21, 0, 0), ×6, 19 cm⁻¹, 3.9 km/s, 0.91 ps, 1.4%; branch 2 at q = (0, 0, 1/3), ×2, 13 cm⁻¹, 2.2 km/s, 5.0 ps, 1.0%; branch 1 at q = (0, 0, 1/3), ×2, 13 cm⁻¹, 2.2 km/s, 5.0 ps, 1.0%; branch 2 at q = (1/21, 0, 1/3), ×6, 16 cm⁻¹, 2.2 km/s, 1.9 ps, 0.8%. The modes nearest Γ also stand for the longer waves that the mesh misses, so their shares, and those of the lowest frequencies, depend on the mesh. The four-phonon rates are sampled at random, so the lifetime and share of a mode that is scattered mostly that way can be far off.", "It would be 8% higher without four-phonon scattering, the same with one isotope of each element, and 1% lower by relaxation times, which treat every collision as resisting the flow. Tunnelling between modes gives 69% of it, or 0.30 W/(m K), which is left out of the shares of the heat above. Our own correction for the longest sound waves, which phono3py's mesh samples poorly, gives 3% of the conductivity. In grains of 100 nm, whose walls scatter every phonon, it is 0.43 W/(m K), or 100% as much. That includes 0.30 W/(m K) of tunnelling, which was calculated again with the walls' scattering added to the modes' widths. Of the heat in those grains, tunnelling aside, half is carried below 91 cm⁻¹ and nine tenths below 179, and the lowest three branches carry 52%. With tunnelling, the conductivity within such a grain is 0.43 W/(m K) along a, 0.43 along b and 0.42 along c. Tunnelling isn't calculated again for the mean values without four-phonon scattering and with one isotope of each element, but is held at 0.30 W/(m K).", "By the fitted force constants, the lowest optical mode at Γ is 130 cm⁻¹, moving the atoms mostly perpendicular to c, with 86% of its kinetic energy on Na and 12% on V; and the lowest mode of the waves that double the cell, at q = (0, 0, 3/2), is 29 cm⁻¹, moving the atoms mostly perpendicular to c, with 69% of its kinetic energy on Se and 31% on V. Under 40 cm⁻¹ the fit can be off by tens of cm⁻¹, and can hide a weak instability. A mode can be low because its atoms are heavy, so these shares needn't show which atom is held most loosely.", "At 600 K its phonons are strongly damped. Heat then also shifts their frequencies, which is left out, and can change the value by a third or more.", "A separate calculation of its harmonic spectrum, by frozen waves, found no imaginary mode at its own wavevectors.", "The remaining notes are on the crystal's structure and ground state.", "The magnetic order is undecided, since an order that lay near or below parallel spins in rougher runs has no final run on this structure.", "A distortion to a lower symmetry strains the crystal by up to 1.4%, which is averaged out in the structure that is given."]}, "run_times": {"this_property": ["Drawing of randomly displaced supercells: 1 s on 4 vCPUs (AMD EPYC).", "r²SCAN single point, 82 runs (spin-polarised): from 57 s (24 atoms, 36 k-points) to 10 min (40 atoms, 42 k-points) on 16 vCPUs, summing to 4.1 h.", "phono3py and FourPhonon, phonon Boltzmann transport with three-phonon scattering and randomly sampled four-phonon processes, after a fit of force constants to given forces (4 atoms, 3,969 three-phonon q-points): 4.0 min on 16 vCPUs (AMD EPYC).", "Together these used 67 vCPU-hours."]}}